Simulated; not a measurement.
{"formula": "LaIrZnAl", "space_group": "R3m", "property": "plasma frequency and Fermi velocity", "method": {"name": "r²SCAN", "program": "The DFT code and BoltzTraP2 26.3.1", "known_error": "In our tests on 28 metals, its plasma frequencies missed the measured ones by 13% in the median and were mostly too high, most of all in the magnets Fe and FeSn, at 1.7 and 2.6 times the measured."}, "notes": ["BoltzTraP2 interpolated the bands from 264 irreducible k-points. The sums over the Fermi surface are at 300 K, without spin–orbit coupling. The plasma frequency is Drude's, unscreened. All electrons are taken to have one mean free path λ, which isn't calculated. Correlations that make electrons heavier are left out.", "These are the figures of the magnetic order that is given, and can change much with that order."], "caution": "The crystal's structure or ground state is in some doubt; see the notes after the results.", "values": {"plasma_frequency_eV": 4.18, "rms_fermi_velocity_1e5_m_per_s": 5.43, "resistivity_times_mean_free_path_1e-16_ohm_m2": 17.0, "lowest_plasma_frequency_eV": 2.85, "highest_plasma_frequency_eV": 4.7, "resistivity_times_mean_free_path_along_best_axis_1e-16_ohm_m2": 13.5, "resistivity_times_mean_free_path_along_worst_axis_1e-16_ohm_m2": 35.8, "spin_polarisation_of_current_percent": -23}, "structure": {"cell": {"a": 4.363, "c": 15.419}, "sites": [["La", "3a", 0, 0, 0], ["Ir", "3a", 0, 0, 0.1941], ["Zn", "3a", 0, 0, 0.8009], ["Al", "3a", 0, 0, 0.5251]], "relaxed_in": "r²SCAN", "starting_structure": "a calculated one from the Alexandria database"}, "ground_state": {"method": "r²SCAN", "program": "dft", "energy_above_hull_meV_per_atom": 68, "magnetic_order": "ferromagnetic", "kind_of_order_is_decided_in_this_method": false}, "notes_on_the_results": {"notes": ["The plasma frequency is 4.70 eV in the ab plane and 2.85 along c, with a root mean square of 4.18.", "The resistivity times λ is 13.5 × 10⁻¹⁶ Ω m² in the ab plane and 35.8 along c, with a harmonic mean of 17.0.", "The mean plasma frequency is 2.58 eV for the majority spin and 3.28 eV for the minority spin, which add in squares. In these sums the two spins have 0.19 and 0.29 states per eV and atom, with root-mean-square velocities of 5.36 and 5.48 × 10⁵ m/s. With one relaxation time, the current's spin polarisation is 23%, in favour of the minority spin.", "The remaining notes are on the crystal's structure and ground state.", "The magnetic order is undecided, since the lowest states are too close to rank with confidence. DFT often gives a metal weak moments that the real one lacks, so this one's may not be real."]}, "run_times": {"this_property": ["r²SCAN single point with band energies, 3 runs (4 atoms, 2,560 k-points, spin-polarised): from 20 s (bands at 101 k-points) to 25 s (bands at 264 k-points) on 16 vCPUs (AMD EPYC), summing to 69 s.", "BoltzTraP2, band interpolation and Boltzmann transport, 2 runs (4 atoms, 6 bands): 12 s (264 irreducible k-points) and 13 s (101 irreducible k-points) on 4 vCPUs (Intel Xeon).", "Together these used 20 vCPU-minutes."]}}